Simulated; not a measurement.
{"formula": "Ba2RhAu3In4", "space_group": "P-4m2", "property": "Bader charges", "method": {"name": "r²SCAN, with Bader's analysis of the density", "program": "our DFT code", "known_error": "In our tests on over 100 crystals, our DFT code's and VASP's mean charges of an element differed by 0.01 e in the median, and by about 0.3 e at most, in perchlorates, where our DFT code's match a calculation with all the electrons."}, "notes": ["Sites are numbered by element in the order of the structure's list, and are given only where an element's atoms differ by 0.05 e or more.", "A Bader charge is not an oxidation state: in a salt it's usually smaller, and in an alloy it also counts how the atoms share the space.", "Our own script averages the atoms' charges, and gives any maximum of the density on a bond between two like atoms of a non-metal or metalloid to those atoms.", "Electrons between the atoms, as in an electride, count as an atom's unless the density has a maximum there.", "The values leave out spin–orbit coupling."], "values": {"mean_charges_e": {"Ba": 1.32, "Rh": -0.79, "Au": -1.08, "In": 0.35}, "charges_of_unlike_sites_e": {"Au1": -0.92, "Au2": -1.17}, "mean_basin_volumes_Å3": {"Ba": 27.1, "Rh": 24.7, "Au": 29.3, "In": 22.5}}, "structure": {"cell": {"a": 4.77, "c": 11.274}, "sites": [["Ba", "2g", 0, 0.5, 0.2389], ["Rh", "1a", 0, 0, 0], ["Au", "1b", 0.5, 0.5, 0], ["Au", "2g", 0, 0.5, 0.6363], ["In", "1c", 0.5, 0.5, 0.5], ["In", "1d", 0, 0, 0.5], ["In", "2g", 0, 0.5, 0.8847]], "relaxed_in": "r²SCAN", "starting_structure": "a calculated one from the Alexandria database"}, "ground_state": {"method": "r²SCAN", "program": "our DFT code", "energy_above_hull_meV_per_atom": 62, "magnetic_order": "none"}, "run_times": {"this_property": ["Our DFT code, r²SCAN single point with Bader charges (10 atoms, 384 k-points): 51 s on 4 vCPUs (AMD EPYC)."]}}